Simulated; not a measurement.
{"formula": "GdBiO4", "space_group": "C2/c", "property": "dielectric response", "method": {"name": "r²SCAN finite displacements for the vibrations and the Born charges, by forces and Berry phases, and PBEsol perturbation theory for the electronic permittivity, at 0 K, in its magnetic order", "program": "dft", "known_error": "In our tests on magnetic insulators, nearly all with a U, PBEsol's electronic permittivity on its own structures was typically 17% above the measured one (17 crystals, whose mean errors ran from 5 to 40%), and in CrN, where it stood in as it does here, both permittivities were about 35% above those of one measured film."}, "notes": ["The indices and the reflectance, at normal incidence, hold well below the gap and above the vibrations, and the polarisability is by Clausius and Mossotti's relation. A single permittivity is a mean over directions, and the single index and the reflectance follow from the mean electronic permittivity. The principal indices are listed lowest first, and the birefringence is their spread.", "Tensors have x along a and y in the plane of a and b, and a Born tensor is that of the atom at its site's listed position, with a row for each direction of the field. An element's sites are numbered in the structure's order.", "The listed frequencies are harmonic, at Γ and transverse, with each degenerate set given once. Stability away from Γ wasn't calculated.", "The values leave out spin–orbit coupling.", "The remaining notes are on the crystal's structure and ground state.", "The gap in r²SCAN is typically 20 to 30% too narrow, by our tests.", "r²SCAN can choose the wrong magnetic order, or give one to a crystal that really has none."], "caution": "Some of these results are doubtful; see the notes after them.", "structure": {"cell": {"a": 7.266, "b": 11.217, "c": 5.268, "beta": 130.63}, "sites": [["Gd", "4e", 0, 0.1359, 0.25], ["Bi", "4e", 0, 0.6015, 0.25], ["O", "8f", 0.1711, 0.2831, 0.6674], ["O", "8f", 0.2429, 0.4719, 0.2311]], "relaxed_in": "r²SCAN", "starting_structure": "a guess, made by putting other elements into another crystal's structure, and relaxing or resizing it with learned potentials"}, "values": {"static_permittivity": 19.6, "electronic_permittivity": 6.46, "ionic_permittivity": 13.1, "refractive_index": 2.54, "principal_refractive_indices": [2.462, 2.507, 2.653], "birefringence": 0.19, "reflectance_below_the_gap": 0.189, "electronic_polarisability_Å3_per_formula_unit": 12.6, "static_permittivity_tensor": [[22.4, 0, -2.7], [0, 16.1, 0], [-2.7, 0, 20.2]], "electronic_permittivity_tensor": [[6.68, 0, -0.47], [0, 6.28, 0], [-0.47, 0, 6.42]], "born_charges_e": [{"site": "Gd", "mean": 4.21, "tensor": [[4.47, 0, 0.12], [0, 3.82, 0], [0.61, 0, 4.35]]}, {"site": "Bi", "mean": 4.79, "tensor": [[4.87, 0, -0.48], [0, 5.04, 0], [-1.06, 0, 4.45]]}, {"site": "O1", "mean": -2.22, "tensor": [[-2.63, 0.18, 0.16], [0.38, -2.27, -0.54], [0.08, -0.37, -1.75]]}, {"site": "O2", "mean": -2.29, "tensor": [[-2.04, 0.16, 0.02], [0.2, -2.17, -0.04], [0.15, -0.15, -2.65]]}], "infrared_active_frequencies_cm-1": [125, 126, 138, 173, 205, 212, 255, 337, 358, 360, 472, 508, 561, 565, 602], "permittivity_that_each_adds": [0.0, 1.3, 2.57, 1.39, 2.21, 1.53, 0.38, 1.05, 0.26, 1.21, 0.71, 0.0, 0.08, 0.37, 0.08], "other_optical_frequencies_cm-1": [92, 97, 116, 150, 173, 184, 201, 279, 291, 296, 338, 372, 422, 441, 538, 586, 613, 632], "highest_polar_longitudinal_frequency_cm-1": 627}, "ground_state": {"method": "r²SCAN", "program": "dft", "energy_above_hull_meV_per_atom": 6, "magnetic_order": "antiferromagnetic"}, "notes_on_the_results": {"notes": ["Perturbation theory here doesn't take r²SCAN with spin, so the electronic permittivity is PBEsol's, on the same structure. HSE06 gave no electronic permittivity. The response to a field didn't converge with the k-points of our usual mesh, and no finer one was run. So PBEsol stood in for HSE06. In our tests PBEsol+U's value was 8 to 34% above HSE06's in seven magnets, and 81% in one with a narrow gap, so it doesn't compare well with another crystal's in HSE06.", "Of the 13.1 that the ions add to the mean permittivity, 2.57 comes from the vibration at 138 cm⁻¹ (kinetic energy 61% O and 33% Gd), 2.21 from that at 205 cm⁻¹ (60% O, 22% Bi and 18% Gd) and 1.53 from that at 212 cm⁻¹ (92% O). The lowest vibration that adds 0.1 or more is at 126 cm⁻¹ (44% O, 35% Bi and 21% Gd), and adds 1.30. The polar vibrations' mean frequency, weighted by what each adds and taken over inverse squares, is 186 cm⁻¹.", "The lowest optical vibration's kinetic energy is 58% Bi, 32% Gd and 10% O, and the highest one's 98% O.", "With so narrow a gap the electronic permittivity can be far off.", "The structure's symmetry forbids piezoelectricity.", "For comparison, the crystal was relaxed again and calculated wholly in PBEsol. Its volume there is 1.3% smaller. That gives a mean electronic permittivity of 6.76 and a static one of 20.2, with the lowest vibration at 94 cm⁻¹. That relaxation, and any run in PBEsol with phonons or Berry phases, count in this record's times, but not in its values.", "A separate calculation in HSE06, on the structure that is given, and free to go on to a finer k-mesh, gave a mean electronic permittivity of 4.86.", "The remaining notes are on the crystal's structure and ground state.", "The crystal lies 6 meV per atom above another structure of this formula, one built by analogy with a form of PrBiO₄, in space group P2_1/c."]}, "run_times": {"this_property": ["r²SCAN finite-difference Γ-point phonons with their ground state (12 atoms, 144 k-points, spin-polarised): 13 min on 16 vCPUs (AMD EPYC).", "r²SCAN single point with Berry-phase polarisation, 19 runs (12 atoms, 7×7×7 k-mesh, spin-polarised): 89 s to 3.9 min each on 16 vCPUs (AMD EPYC), summing to 43 min.", "HSE06 single point (12 atoms, 48 k-points, spin-polarised): 47 s on 16 vCPUs (AMD EPYC).", "HSE06 DFPT permittivity and Born charges with their ground state (12 atoms, 48 k-points, spin-polarised): 18 min on 32 vCPUs (AMD EPYC).", "PBEsol single point, 4 runs (12 atoms, spin-polarised): from 17 s (60 k-points) to 50 s (256 k-points) on 4 vCPUs (AMD EPYC), summing to 2.6 min.", "PBEsol single point with band energies, 2 runs (12 atoms, 224 k-points, bands at 215 k-points, spin-polarised): 27 to 30 s each on 16 vCPUs (AMD EPYC).", "PBEsol single point with band energies, 2 runs (12 atoms, 224 k-points, bands at 10 k-points, spin-polarised): 41 s each on 4 vCPUs (AMD EPYC).", "PBEsol DFPT permittivity and Born charges with their ground state (12 atoms, 144 k-points, 8×8×8 k-mesh for the field's response in a reduced basis, 800-point k-mesh for the sum of the electric susceptibility, spin-polarised): 4.0 min on 16 vCPUs (AMD EPYC).", "PBEsol relaxation (12 atoms, 128 k-points, spin-polarised, 7 steps): 18 s on 16 vCPUs (AMD EPYC).", "PBEsol DFPT Γ-point phonons, permittivity and Born charges with their ground state (12 atoms, 224 k-points, 256-point k-mesh for the field's response in a reduced basis, 1,600-point k-mesh for the sum of the electric susceptibility, spin-polarised): 18 min on 16 vCPUs (AMD EPYC).", "Together these used 31 vCPU-hours."]}}